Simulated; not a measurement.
{"formula": "YIn(PO4)2", "space_group": "I-4m2", "property": "Seebeck coefficient against doping and temperature", "of": {"carriers": "holes"}, "method": {"name": "Boltzmann equation at a constant relaxation time, on r²SCAN's bands with spin–orbit coupling", "program": "The DFT code and BoltzTraP2 26.3.1", "known_error": "In our only tests with gaps over 1 eV in r²SCAN, on three oxides and TiCoSb, whose gaps reach 2.2 eV, it fell short of all 14 measured coefficients, typically by a third."}, "notes": ["BoltzTraP2 interpolated the bands from 92 k-points that symmetry leaves distinct, and misses further points near the edges by about 1 meV.", "Each mass is that of one parabolic band with as many holes and the same conductivity or Seebeck coefficient.", "The values without an axis are for grains of all orientations side by side.", "While one sign of carrier conducts, the coefficient depends on how the relaxation time changes with energy, and not on its length. The second set of values has scattering in proportion to the density of states, which in doped crystals missed measurements by more, nearly always falling short, and sometimes had the wrong sign.", "Doping only moves the Fermi level in the static crystal's bands, which is crude at 10²¹ per cm³. Phonon drag and polarons are left out, and whether the crystal can be so doped or so heated isn't calculated.", "The remaining notes are on the crystal's structure and ground state.", "The gap in r²SCAN is typically 20 to 30% too narrow, by our tests."], "caution": "Some of these results are doubtful; see the notes after them.", "structure": {"cell": {"a": 6.817, "c": 5.949}, "sites": [["Y", "2a", 0, 0, 0], ["In", "2c", 0, 0.5, 0.25], ["P", "2b", 0, 0, 0.5], ["P", "2d", 0, 0.5, 0.75], ["O", "8i", 0.1774, 0, 0.6614], ["O", "8i", 0.3258, 0, 0.085]], "relaxed_in": "r²SCAN", "starting_structure": "a calculated one, made by putting other elements into a structure from the Materials Project or the Crystallography Open Database and relaxing it with the learned potential PET-OMat"}, "values": {"net_doping_per_cm3": [1e+18, 1e+19, 1e+20, 1e+21], "seebeck_coefficient_microvolt_per_K": {"300 K": [671, 473, 279, 117], "600 K": [784, 586, 390, 208], "900 K": [848, 649, 452, 260]}, "seebeck_coefficient_with_scattering_by_density_of_states_microvolt_per_K": {"300 K": [619, 421, 226, 58], "600 K": [706, 508, 311, 127], "900 K": [767, 568, 371, 182]}, "seebeck_coefficient_by_axis_microvolt_per_K": {"a": {"300 K": [664, 466, 271, 108], "600 K": [771, 573, 376, 196], "900 K": [836, 637, 440, 249]}, "c": {"300 K": [725, 527, 330, 161], "600 K": [840, 642, 444, 253], "900 K": [886, 688, 490, 293]}}, "conductivity_over_relaxation_time_1e18_per_ohm_m_s": {"300 K": [0.0092, 0.092, 0.91, 8.3], "600 K": [0.0079, 0.079, 0.78, 7.4], "900 K": [0.0068, 0.068, 0.68, 6.5]}, "conductivity_over_relaxation_time_by_axis_1e18_per_ohm_m_s": {"a": {"300 K": [0.012, 0.12, 1.2, 10], "600 K": [0.0096, 0.096, 0.95, 8.7], "900 K": [0.0078, 0.078, 0.77, 7.3]}, "c": {"300 K": [0.0033, 0.033, 0.34, 4.3], "600 K": [0.0045, 0.045, 0.46, 4.9], "900 K": [0.0048, 0.049, 0.49, 5.0]}}, "fermi_level_below_the_valence_band_top_eV": {"300 K": [-0.14, -0.08, -0.02, 0.08], "600 K": [-0.34, -0.22, -0.1, 0.04], "900 K": [-0.57, -0.39, -0.21, -0.02]}, "conductivity_mass_in_electron_masses": {"300 K": [3.1, 3.1, 3.1, 3.4], "600 K": [3.6, 3.6, 3.6, 3.8], "900 K": [4.2, 4.2, 4.2, 4.3]}, "seebeck_mass_in_electron_masses": {"300 K": [4.0, 4.0, 4.0, 4.4], "600 K": [4.8, 4.8, 4.8, 5.2], "900 K": [5.2, 5.2, 5.2, 5.3]}, "highest_power_factor_over_relaxation_time_1e10_W_per_m_K2_s": {"300 K": 11, "600 K": 32, "900 K": 44}, "doping_at_that_power_factor_per_cm3": {"300 K": 1e+21, "600 K": 1e+21, "900 K": 1e+21}, "seebeck_coefficient_at_that_power_factor_microvolt_per_K": {"300 K": 117, "600 K": 208, "900 K": 260}, "gap_of_these_bands_eV": 4.14}, "ground_state": {"method": "r²SCAN", "program": "dft", "energy_above_hull_meV_per_atom": 28, "magnetic_order": "none"}, "notes_on_the_results": {"notes": ["The bands have a gap of 4.14 eV, against a gap of 4.14 eV without spin–orbit coupling.", "Within 0.3 eV of their top, the valence bands have maxima at Γ (one valley), at a point near k = (0.01, 0, 0.37) (2 valleys, 0.19 eV lower) and at a point near k = (0, 0, 0.38) (2 valleys, 0.21 eV lower). Here k is in the reciprocal axes of the conventional cell. Valleys with a barrier of under 15 meV between them count as one.", "The highest power factor is sought among the dopings of 10¹⁷ to 10²¹ per cm³ that give the coefficient the carriers' own sign, and leave the Fermi level within 0.5 eV of the gap. At 300, 600 and 900 K it is still rising at one of those limits."]}, "run_times": {"this_property": ["r²SCAN+SOC single point with band energies, 3 runs (12 atoms, 4×4×4 k-mesh): from 5 s (bands at 19 k-points) to 10 s (bands at 65 k-points) on 16 vCPUs (AMD EPYC), summing to 24 s.", "BoltzTraP2, band interpolation and Boltzmann transport (12 atoms, 14 bands, 92 irreducible k-points): 11 s on 4 vCPUs (Intel Xeon).", "BoltzTraP2, band interpolation and search for valleys (12 atoms, 14 bands, 92 irreducible k-points): 3 s on 4 vCPUs (Intel Xeon).", "Together these used 7.3 vCPU-minutes."]}}